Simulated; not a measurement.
{"formula": "Li5NiOF5", "space_group": "P4/mmm", "property": "magnetic ground state among collinear orders", "method": {"name": "r²SCAN+U (U = 2.4 eV on Ni)", "program": "dft", "known_error": "On oxides and halides with a U in our tests, it told rightly whether a magnet has a net moment or is an antiferromagnet in 158 of 184, missed measured ordered moments by 0.3 μB on average, and gave an order to 10 of 11 that really have none. Its competing phases and elements may have used any of our builds. Put on one zero, their energies agreed within 0.13 meV per atom in nine of ten, but about one magnetic run in fifty ended in another state."}, "notes": ["The moments are spins alone, and a site's is that within a sphere whose radius is about 0.4 of its atom's shortest bond.", "In our tests on five chlorides and bromides, the gap in r²SCAN with a U was up to 1.5 eV too narrow. We have tested no fluoride, whose gap may be several eV too narrow."], "caution": "Some of these results are doubtful; see the notes after them.", "values": {"magnetic_order": "antiferromagnetic", "kind_of_order_is_decided_in_this_method": true, "net_moment_μB_per_formula_unit": 0.0, "site_moments_μB": {"Ni": [1.67, -1.67]}, "list_of_orders": [{"order": "the ground state's order (spins opposed in half of the Ni–Ni pairs at 2.87 Å, all at 4.06 Å and none at 12.14 Å)", "energy_meV_per_magnetic_atom": -91}, {"order": "spins opposed in half of the Ni–Ni pairs at 2.87 Å, all at 4.06 Å and all at 12.14 Å", "energy_meV_per_magnetic_atom": -91}, {"order": "spins opposed in half of the Ni–Ni pairs at 2.87 Å, half at 4.06 Å and none at 12.14 Å", "energy_meV_per_magnetic_atom": -48}, {"order": "parallel spins", "energy_meV_per_magnetic_atom": 0}]}, "structure": {"cell": {"a": 2.862, "c": 12.144}, "sites": [["Li", "1a", 0, 0, 0], ["Li", "2g", 0, 0, 0.33], ["Li", "2h", 0.5, 0.5, 0.162], ["Ni", "1d", 0.5, 0.5, 0.5], ["O", "1b", 0, 0, 0.5], ["F", "1c", 0.5, 0.5, 0], ["F", "2g", 0, 0, 0.1631], ["F", "2h", 0.5, 0.5, 0.3244]], "relaxed_in": "r²SCAN+U (U = 2.4 eV on Ni)", "starting_structure": "a calculated one from the Materials Project"}, "ground_state": {"method": "r²SCAN+U", "program": "dft", "energy_above_hull_meV_per_atom": 37}, "notes_on_the_results": {"notes": ["By their coarse meshes of k-points, the list's energies can be several meV off.", "Spins are opposed in half of the Ni–Ni pairs at 2.86 Å and in all at 4.05 Å. The spins form alternating (100) layers, 2.9 Å apart. The pairs that O bridges at over 140° are Ni–O–Ni at 4.05 Å (180°), all opposed.", "This is the lowest state found from eight collinear starts. The list's distances and energies, per Ni, are from rougher runs with fewer k-points, on the structure relaxed from parallel spins. With the two compared states relaxed and with the full k-points, this state lies 92 meV per Ni below parallel spins. The list leaves out further states, from 0.0 up."]}}